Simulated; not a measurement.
{"material": "ZrN on c-BN(001)", "family": "contacts to nitride semiconductors", "design": {"semiconductor": "c-BN", "face": "(001)", "contact": "ZrN"}, "name": "ZrN on c-BN(001)", "semiconductor": "c-BN", "semiconductor_face": "(001)", "contact": "ZrN", "contact_structure": "rock salt", "contact_space_group": "Fm-3m", "spin": "none, so any magnetic order is left out", "terminating_element": null, "segregated_element": null, "method": "Periodic cells of alternating semiconductor and contact, each with two interfaces and its own orientation of the contact, which takes the strain. The learned potential PET-MAD chose each cell's endings and arrangement. Our DFT code then relaxed all but the semiconductor's middle in r²SCAN (PAW, 480 eV). A barrier joins r²SCAN's Fermi level to the bulk's HSE06 band edges through the electrostatic potential in that middle, with spin–orbit coupling in the valence edge. It and the interface energy are means of the cell's two interfaces. The interface energy is against the bulk semiconductor and the strained contact, whose strain energy is the learned potential's, at the chemical potentials given, which are in the middle of any range that is left free, and against the pure element for any added atoms. That with no reservoir has each cell at the potentials that favour it least, of those that the two crystals allow. A relaxation has settled once its forces are under 0.12 eV/Å and the next step promises under 0.03 eV, or once they are under 0.35 eV/Å and two steps have gained under 0.03 eV.", "check_against_measurements": {"summary": "This method failed its comparison with measurements on such contacts. Against published electron barriers of 13 contacts on GaN and AlN, it was 1.16 eV off (root mean square), though studies of n-type and p-type layers differ by more than that among themselves. Within one study, the difference between two contacts was 1.00 eV off, which is worse than the 0.42 eV of predicting none. AlGaN₂, BN, most compounds and interface energies are unchecked. That comparison came before the search was made to favour stoichiometric faces, and a rerun of most of its cases was still worse than predicting none. The calculated gaps of GaN and AlN are 3.15 and 5.61 eV, against a measured 3.43 (Liu et al., MRS Proceedings) and 6.02 (Physical Review B 82, 075208, 2010). So these values are this method's, and aren't known to be a real contact's.", "properties": {}}, "notes": ["with one cell, the barrier is that of the arrangement found, and another search could give a different one", "every interface is clean and at 0 K; the search lets the outer 3 to 4 Å of each crystal mix, which for a reactive metal can take up most or all of the contact, as that may be only 11 Å thick", "the search is short and can miss the lowest arrangement, and the barriers have no image lowering or band bending", "the k-mesh is shifted to leave out the zone's centre, so states at a band's very edge aren't sampled; a negative barrier means that the Fermi level lies in the band, and its size is rough", "VASP supplied the band edges' small steps from the k-mesh to the true extrema, and the spin–orbit shift"], "electron_barrier_eV": 3.04, "hole_barrier_eV": 2.74, "hse06_band_gap_eV": 5.78, "interface_energy_J_per_m2": 3.25, "interface_energy_with_no_reservoir_J_per_m2": 4.06, "values_are": "means over the cells", "cells_without_a_result": 0, "barrier_standard_error_eV": 0.27, "barrier_standard_error_is": "from the 0.27 eV by which such a contact's cells usually scatter", "chemical_potentials_against_the_elements_eV": {"B": -1.32, "N": -1.32, "Zr": -2.57}, "cells": [{"contact_face": "(100)", "contact_strains_percent": [-0.3, -0.3], "area_angstrom2": 52.2, "formula": "B74N108Zr30", "electron_barrier_eV": 3.04, "hole_barrier_eV": 2.74, "interface_energy_J_per_m2": 3.25, "rough_electron_barriers_at_the_semiconductors_upper_and_lower_faces_from_the_field_in_its_middle_eV": [2.91, 3.17], "k_mesh": [4, 4, 1], "largest_force_eV_per_angstrom": 0.299, "relaxation_settled": true, "thickest_mixed_layer_angstrom": 0.0, "contact_atoms": 60, "contact_atoms_over_3.6_angstrom_from_the_semiconductors": 40, "structure_from_the_learned_potential": {"lattice_angstrom": [[5.11, 5.11, 0.0], [-5.11, 5.11, 0.0], [3.377, 1.173, 32.234]], "species": ["N", "N", "N", "N", "Zr", "N", "Zr", "Zr", "Zr", "Zr", "N", "N", "N", "N", "N", "Zr", "Zr", "Zr", "Zr", "Zr", "B", "N", "N", "N", "N", "N", "N", "N", "B", "B", "B", "B", "B", "B", "B", "B", "N", "N", "N", "N", "N", "N", "N", "N", "B", "B", "B", "B", "B", "B", "B", "B", "N", "N", "N", "N", "N", "N", "N", "N", "B", "B", "B", "B", "B", "B", "B", "B", "N", "N", "N", "N", "N", "N", "N", "N", "B", "B", "B", "B", "B", "B", "B", "B", "N", "N", "N", "N", "N", "N", "N", "N", "B", "B", "B", "B", "B", "B", "B", "B", "N", "N", "N", "N", "N", "N", "N", "N", "B", "B", "B", "B", "B", "B", "B", "B", "N", "N", "N", "N", "N", "N", "N", "N", "B", "B", "B", "B", "B", "B", "B", "B", "N", "N", "N", "N", "N", "N", "N", "N", "B", "B", "B", "B", "B", "B", "B", "B", "N", "N", "N", "N", "N", "N", "N", "N", "B", "B", "B", "B", "B", "B", "B", "B", "N", "N", "N", "N", "N", "N", "N", "B", "Zr", "Zr", "Zr", "Zr", "Zr", "N", "N", "N", "N", "N", "Zr", "N", "Zr", "Zr", "N", "Zr", "Zr", "N", "N", "N", "N", "N", "N", "N", "N", "Zr", "Zr", "Zr", "Zr", "Zr", "N", "N", "N", "N", "N", "Zr", "Zr", "Zr", "Zr", "Zr"], "cartesian_positions_angstrom": [[3.538, 6.273, -12.668], [2.535, 3.216, -12.62], [-3.583, 5.277, -12.641], [-0.529, 4.251, -12.59], [-2.557, 3.212, -12.677], [0.5, 7.295, -12.605], [0.486, 2.209, -12.659], [-0.552, 9.353, -12.658], [-1.543, 6.302, -12.628], [1.517, 5.246, -12.56], [0.365, 2.118, -10.525], [-2.562, 3.257, -10.504], [-0.448, 9.355, -10.502], [1.524, 5.25, -10.348], [-1.586, 6.321, -10.282], [-3.702, 5.301, -10.189], [0.64, 7.411, -10.069], [-0.592, 3.952, -9.887], [3.557, 6.268, -9.87], [2.571, 3.404, -9.722], [-1.353, 6.337, -8.852], [-1.225, 2.565, -8.224], [-3.834, 5.136, -8.16], [1.27, 7.506, -8.138], [3.661, 5.055, -8.15], [-1.165, 5.121, -8.114], [-1.271, 7.588, -8.144], [1.345, 2.828, -8.118], [-2.54, 2.55, -7.368], [0.028, 2.575, -7.349], [0.009, 10.189, -7.325], [0.034, 7.648, -7.27], [-2.659, 5.089, -7.236], [2.529, 2.607, -7.213], [2.808, 5.109, -7.027], [-0.255, 5.116, -6.987], [0.008, 1.278, -6.376], [-2.56, 3.82, -6.356], [0.002, 8.924, -6.349], [-2.576, 6.394, -6.332], [2.56, 6.384, -6.33], [0.003, 3.846, -6.314], [0.009, 6.379, -6.294], [2.569, 3.849, -6.271], [1.274, 8.933, -5.441], [1.262, 1.272, -5.434], [-1.24, 1.289, -5.425], [-1.309, 3.822, -5.405], [-1.242, 8.938, -5.388], [1.292, 6.384, -5.398], [-1.312, 6.397, -5.383], [1.274, 3.84, -5.384], [-3.835, 5.103, -4.53], [-1.278, 2.552, -4.525], [1.28, 7.665, -4.52], [3.852, 5.118, -4.513], [-1.289, 5.108, -4.512], [1.268, 2.55, -4.519], [-1.274, 7.664, -4.507], [1.281, 5.114, -4.507], [5.117, 5.11, -3.607], [-0.0, 2.556, -3.605], [-2.554, 2.555, -3.606], [-2.56, 5.11, -3.608], [2.551, 2.555, -3.604], [2.56, 5.111, -3.602], [0.0, 5.11, -3.6], [0.005, 7.664, -3.602], [0.0, 1.278, -2.71], [0.0, 3.832, -2.71], [-2.555, 3.832, -2.71], [-2.555, 6.387, -2.71], [2.555, 3.832, -2.71], [2.555, 6.387, -2.71], [0.0, 6.387, -2.71], [0.0, 8.942, -2.71], [-3.832, 3.832, -1.807], [1.278, 1.278, -1.807], [3.832, 6.387, -1.807], [-1.278, 3.832, -1.807], [-1.278, 6.387, -1.807], [3.832, 3.832, -1.807], [1.278, 3.832, -1.807], [1.278, 6.387, -1.807], [-3.832, 5.11, -0.903], [1.278, 2.555, -0.903], [-1.278, 2.555, -0.903], [-1.278, 5.11, -0.903], [-1.278, 7.665, -0.903], [3.832, 5.11, -0.903], [1.278, 5.11, -0.903], [1.278, 7.665, -0.903], [-2.555, 2.555, 0.0], [-2.555, 5.11, 0.0], [5.11, 5.11, 0.0], [0.0, 2.555, 0.0], [0.0, 5.11, 0.0], [0.0, 7.665, 0.0], [2.555, 2.555, 0.0], [2.555, 5.11, 0.0], [-2.555, 3.832, 0.903], [-2.555, 6.387, 0.903], [0.0, 1.278, 0.903], [0.0, 3.832, 0.903], [0.0, 6.387, 0.903], [0.0, 8.942, 0.903], [2.555, 3.832, 0.903], [2.555, 6.387, 0.903], [3.832, 6.387, 1.807], [-1.278, 3.832, 1.807], [-3.832, 3.832, 1.807], [1.278, 1.278, 1.807], [1.278, 3.832, 1.807], [1.278, 6.387, 1.807], [-1.278, 6.387, 1.807], [3.832, 3.832, 1.807], [-1.278, 2.555, 2.71], [-1.278, 5.11, 2.71], [-3.832, 5.11, 2.71], [1.278, 2.555, 2.71], [1.278, 5.11, 2.71], [1.278, 7.665, 2.71], [-1.278, 7.665, 2.71], [3.832, 5.11, 2.71], [5.11, 5.114, 3.602], [-0.001, 2.552, 3.6], [2.557, 7.664, 3.599], [-2.554, 5.11, 3.595], [2.557, 2.556, 3.601], [2.554, 5.107, 3.6], [0.002, 5.108, 3.6], [-0.0, 7.669, 3.597], [0.004, 3.821, 4.501], [-0.0, 6.39, 4.499], [-0.011, 8.954, 4.505], [-2.565, 3.839, 4.503], [0.014, 1.278, 4.518], [2.557, 6.377, 4.509], [2.558, 3.834, 4.514], [-2.546, 6.384, 4.514], [1.268, 8.96, 5.385], [-1.287, 3.804, 5.37], [1.274, 6.381, 5.383], [-3.81, 6.413, 5.415], [-1.267, 6.401, 5.397], [-1.279, 1.284, 5.403], [1.291, 3.801, 5.394], [3.826, 3.844, 5.415], [1.268, 7.675, 6.262], [-1.262, 5.118, 6.296], [-1.267, 7.674, 6.323], [-1.282, 2.549, 6.308], [1.269, 5.108, 6.318], [1.297, 2.558, 6.343], [-3.828, 5.11, 6.346], [3.838, 5.106, 6.361], [-0.001, 4.846, 6.999], [0.015, 7.772, 7.08], [0.004, 0.249, 7.115], [2.511, 7.624, 7.199], [0.026, 2.49, 7.217], [-2.536, 5.136, 7.282], [-2.53, 7.668, 7.362], [2.551, 5.122, 7.377], [2.376, 6.44, 8.099], [-0.018, 1.276, 8.112], [-0.026, 3.896, 8.106], [-2.407, 6.365, 8.137], [-2.512, 3.83, 8.155], [2.579, 3.851, 8.224], [0.074, 8.126, 8.393], [-1.256, 3.683, 8.842], [1.659, 7.489, 9.728], [-1.234, 8.452, 9.906], [1.076, 4.35, 9.966], [-2.384, 5.576, 10.024], [-0.296, 1.225, 10.169], [-1.249, 3.346, 10.249], [-0.188, 6.339, 10.413], [-4.342, 4.504, 10.487], [1.779, 2.374, 10.508], [2.896, 5.339, 10.531], [-0.205, 6.431, 12.558], [0.798, 4.385, 12.588], [-1.264, 3.381, 12.629], [0.796, 9.487, 12.645], [-2.259, 5.417, 12.588], [1.83, 2.364, 12.671], [2.836, 5.42, 12.678], [-0.238, 1.347, 12.613], [1.825, 7.465, 12.634], [-1.231, 8.462, 12.642], [-0.218, 6.43, 14.913], [-1.241, 3.372, 14.891], [2.849, 5.41, 14.957], [1.824, 2.348, 14.94], [0.803, 9.505, 14.936], [-0.227, 1.328, 14.989], [-1.234, 8.472, 15.003], [-2.261, 5.414, 14.981], [1.822, 7.461, 15.014], [0.798, 4.395, 14.989], [-2.26, 5.414, 17.285], [1.826, 7.457, 17.348], [0.804, 4.393, 17.281], [-0.218, 1.323, 17.329], [-1.244, 8.477, 17.294], [2.849, 5.42, 17.247], [1.815, 2.34, 17.224], [0.802, 9.505, 17.236], [-0.216, 6.44, 17.244], [-1.242, 3.364, 17.235]]}, "structure_relaxed_in_r2scan": {"lattice_angstrom": [[5.11, 5.11, 0.0], [-5.11, 5.11, 0.0], [3.373, 1.168, 32.13]], "species": ["N", "N", "N", "N", "Zr", "N", "Zr", "Zr", "Zr", "Zr", "N", "N", "N", "N", "N", "Zr", "Zr", "Zr", "Zr", "Zr", "B", "N", "N", "N", "N", "N", "N", "N", "B", "B", "B", "B", "B", "B", "B", "B", "N", "N", "N", "N", "N", "N", "N", "N", "B", "B", "B", "B", "B", "B", "B", "B", "N", "N", "N", "N", "N", "N", "N", "N", "B", "B", "B", "B", "B", "B", "B", "B", "N", "N", "N", "N", "N", "N", "N", "N", "B", "B", "B", "B", "B", "B", "B", "B", "N", "N", "N", "N", "N", "N", "N", "N", "B", "B", "B", "B", "B", "B", "B", "B", "N", "N", "N", "N", "N", "N", "N", "N", "B", "B", "B", "B", "B", "B", "B", "B", "N", "N", "N", "N", "N", "N", "N", "N", "B", "B", "B", "B", "B", "B", "B", "B", "N", "N", "N", "N", "N", "N", "N", "N", "B", "B", "B", "B", "B", "B", "B", "B", "N", "N", "N", "N", "N", "N", "N", "N", "B", "B", "B", "B", "B", "B", "B", "B", "N", "N", "N", "N", "N", "N", "N", "B", "Zr", "Zr", "Zr", "Zr", "Zr", "N", "N", "N", "N", "N", "Zr", "N", "Zr", "Zr", "N", "Zr", "Zr", "N", "N", "N", "N", "N", "N", "N", "N", "Zr", "Zr", "Zr", "Zr", "Zr", "N", "N", "N", "N", "N", "Zr", "Zr", "Zr", "Zr", "Zr"], "cartesian_positions_angstrom": [[3.512, 6.268, -12.621], [2.504, 3.227, -12.553], [-3.616, 5.27, -12.578], [-0.556, 4.255, -12.564], [-2.594, 3.2, -12.616], [0.485, 7.297, -12.568], [0.477, 2.212, -12.589], [-0.584, 9.378, -12.592], [-1.566, 6.293, -12.58], [1.483, 5.242, -12.458], [0.368, 2.132, -10.486], [-2.577, 3.247, -10.479], [-0.481, 9.355, -10.475], [1.479, 5.239, -10.333], [-1.588, 6.286, -10.255], [-3.703, 5.282, -10.171], [0.583, 7.426, -10.036], [-0.638, 3.965, -9.863], [3.55, 6.277, -9.839], [2.526, 3.374, -9.749], [-1.377, 6.328, -8.819], [-1.225, 2.568, -8.213], [-3.844, 5.127, -8.145], [1.274, 7.503, -8.129], [3.661, 5.054, -8.145], [-1.206, 5.121, -8.067], [-1.269, 7.588, -8.142], [1.349, 2.81, -8.122], [-2.534, 2.539, -7.366], [0.028, 2.573, -7.361], [0.001, 10.2, -7.328], [0.042, 7.645, -7.277], [-2.657, 5.085, -7.242], [2.531, 2.612, -7.217], [2.807, 5.112, -7.038], [-0.262, 5.116, -6.982], [0.009, 1.29, -6.365], [-2.56, 3.816, -6.348], [0.002, 8.923, -6.351], [-2.572, 6.401, -6.325], [2.557, 6.38, -6.318], [0.007, 3.849, -6.311], [0.004, 6.378, -6.292], [2.575, 3.852, -6.265], [1.275, 8.935, -5.453], [1.266, 1.276, -5.445], [-1.24, 1.291, -5.439], [-1.312, 3.818, -5.417], [-1.236, 8.942, -5.401], [1.287, 6.383, -5.405], [-1.318, 6.4, -5.393], [1.279, 3.84, -5.394], [-3.833, 5.106, -4.523], [-1.279, 2.551, -4.523], [1.283, 7.664, -4.521], [3.854, 5.12, -4.513], [-1.289, 5.108, -4.514], [1.268, 2.556, -4.512], [-1.272, 7.67, -4.506], [1.282, 5.111, -4.503], [5.118, 5.111, -3.615], [-0.003, 2.556, -3.612], [-2.556, 2.554, -3.614], [-2.56, 5.108, -3.615], [2.552, 2.555, -3.61], [2.564, 5.112, -3.61], [-0.002, 5.111, -3.608], [0.009, 7.663, -3.61], [0.0, 1.278, -2.71], [0.0, 3.832, -2.71], [-2.555, 3.832, -2.71], [-2.555, 6.387, -2.71], [2.555, 3.832, -2.71], [2.555, 6.387, -2.71], [0.0, 6.387, -2.71], [0.0, 8.942, -2.71], [-3.832, 3.832, -1.807], [1.278, 1.278, -1.807], [3.832, 6.387, -1.807], [-1.278, 3.832, -1.807], [-1.278, 6.387, -1.807], [3.832, 3.832, -1.807], [1.278, 3.832, -1.807], [1.278, 6.387, -1.807], [-3.832, 5.11, -0.903], [1.278, 2.555, -0.903], [-1.278, 2.555, -0.903], [-1.278, 5.11, -0.903], [-1.278, 7.665, -0.903], [3.832, 5.11, -0.903], [1.278, 5.11, -0.903], [1.278, 7.665, -0.903], [-2.555, 2.555, 0.0], [-2.555, 5.11, 0.0], [5.11, 5.11, 0.0], [0.0, 2.555, 0.0], [0.0, 5.11, 0.0], [0.0, 7.665, 0.0], [2.555, 2.555, 0.0], [2.555, 5.11, 0.0], [-2.555, 3.832, 0.903], [-2.555, 6.387, 0.903], [0.0, 1.278, 0.903], [0.0, 3.832, 0.903], [0.0, 6.387, 0.903], [0.0, 8.942, 0.903], [2.555, 3.832, 0.903], [2.555, 6.387, 0.903], [3.832, 6.387, 1.807], [-1.278, 3.832, 1.807], [-3.832, 3.832, 1.807], [1.278, 1.278, 1.807], [1.278, 3.832, 1.807], [1.278, 6.387, 1.807], [-1.278, 6.387, 1.807], [3.832, 3.832, 1.807], [-1.278, 2.555, 2.71], [-1.278, 5.11, 2.71], [-3.832, 5.11, 2.71], [1.278, 2.555, 2.71], [1.278, 5.11, 2.71], [1.278, 7.665, 2.71], [-1.278, 7.665, 2.71], [3.832, 5.11, 2.71], [5.109, 5.117, 3.613], [0.002, 2.549, 3.611], [2.553, 7.659, 3.61], [-2.554, 5.112, 3.607], [2.557, 2.557, 3.612], [2.554, 5.11, 3.61], [0.0, 5.103, 3.609], [-0.001, 7.667, 3.61], [-0.001, 3.818, 4.512], [-0.004, 6.384, 4.504], [-0.007, 8.955, 4.507], [-2.56, 3.837, 4.506], [0.012, 1.279, 4.524], [2.554, 6.377, 4.516], [2.556, 3.838, 4.518], [-2.543, 6.388, 4.515], [1.27, 8.954, 5.401], [-1.292, 3.799, 5.396], [1.269, 6.384, 5.398], [-3.805, 6.399, 5.432], [-1.27, 6.4, 5.417], [-1.284, 1.278, 5.42], [1.293, 3.805, 5.421], [3.826, 3.842, 5.43], [1.268, 7.672, 6.273], [-1.266, 5.114, 6.305], [-1.269, 7.676, 6.321], [-1.286, 2.542, 6.309], [1.261, 5.117, 6.33], [1.299, 2.55, 6.34], [-3.826, 5.097, 6.352], [3.838, 5.103, 6.358], [-0.008, 4.85, 7.012], [0.01, 7.769, 7.096], [0.003, 0.236, 7.13], [2.508, 7.625, 7.22], [0.033, 2.49, 7.237], [-2.537, 5.146, 7.304], [-2.522, 7.675, 7.378], [2.554, 5.123, 7.402], [2.382, 6.438, 8.119], [-0.012, 1.264, 8.116], [-0.036, 3.875, 8.085], [-2.407, 6.366, 8.148], [-2.516, 3.834, 8.155], [2.579, 3.856, 8.229], [0.071, 8.088, 8.408], [-1.26, 3.67, 8.832], [1.654, 7.488, 9.751], [-1.26, 8.466, 9.908], [1.053, 4.351, 9.953], [-2.418, 5.551, 10.033], [-0.295, 1.261, 10.174], [-1.245, 3.377, 10.254], [-0.195, 6.325, 10.408], [-4.361, 4.494, 10.471], [1.77, 2.386, 10.494], [2.88, 5.347, 10.51], [-0.23, 6.428, 12.488], [0.764, 4.385, 12.581], [-1.273, 3.386, 12.586], [0.753, 9.483, 12.601], [-2.282, 5.431, 12.566], [1.813, 2.352, 12.63], [2.806, 5.433, 12.623], [-0.249, 1.34, 12.572], [1.798, 7.462, 12.608], [-1.257, 8.465, 12.619], [-0.247, 6.428, 14.874], [-1.272, 3.373, 14.876], [2.818, 5.402, 14.912], [1.792, 2.356, 14.907], [0.781, 9.515, 14.894], [-0.269, 1.326, 14.893], [-1.243, 8.473, 14.963], [-2.299, 5.42, 14.934], [1.791, 7.463, 14.982], [0.779, 4.392, 14.952], [-2.279, 5.402, 17.237], [1.799, 7.455, 17.275], [0.778, 4.392, 17.234], [-0.247, 1.327, 17.281], [-1.289, 8.475, 17.247], [2.819, 5.423, 17.198], [1.797, 2.337, 17.176], [0.767, 9.494, 17.187], [-0.245, 6.442, 17.252], [-1.266, 3.362, 17.2]]}}], "notes_on_the_results": {"notes": ["the search could add or remove atoms at the chemical potentials given, as if from a reservoir, and the interface energy includes what that gained; had the two crystals been their only source, with pure elements left over, the same cells would give 4.06 J/m², or less if those elements reacted in turn"]}, "run_times": ["structure search with the learned potential PET-MAD (212 atoms): 1,960 s on 16 vCPUs (AMD EPYC).", "r²SCAN relaxation in our DFT code (212 atoms): 878 s on 16 vCPUs (Intel Xeon).", "r²SCAN single point in our DFT code (212 atoms): 519 s on 16 vCPUs (AMD EPYC)."]}